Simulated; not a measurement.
{"formula": "BaSr3In2", "space_group": "Pmc2_1", "property": "magnetic ground state among collinear orders", "method": {"name": "r²SCAN", "program": "dft", "known_error": "On metals with no moment on V to Ni or in an f shell in our tests, it told rightly whether a magnet has a net moment or is an antiferromagnet in 4 of 7, gave moments to 7 of 18 that have no magnetic order, and made weak magnets' moments several times too large. Its competing phases and elements may have used any of our builds. Put on one zero, their energies agreed within 0.13 meV per atom in nine of ten, but about one magnetic run in fifty ended in another state."}, "notes": ["The moments are spins alone, and a site's is that within a sphere whose radius is about 0.4 of its atom's shortest bond.", "A label such as Sr2 counts that element's sites, in the structure's order."], "caution": "Some of these results are doubtful; see the notes after them.", "values": {"magnetic_order": "antiferromagnetic", "kind_of_order_is_decided_in_this_method": true, "net_moment_μB_per_formula_unit": 0.0, "site_moments_μB": {"Sr2": [0.04, -0.04], "In1": [0.13, -0.13], "In2": [0.12, -0.12]}, "list_of_orders": [{"order": "the ground state's order", "energy_meV_per_magnetic_atom": -10.9}, {"order": "weak moments", "energy_meV_per_magnetic_atom": 0}, {"order": "no moments", "energy_meV_per_magnetic_atom": 5.8}]}, "structure": {"cell": {"a": 5.705, "b": 10.61, "c": 8.147}, "sites": [["Ba", "2a", 0, 0.0629, 0], ["Sr", "2a", 0, 0.3222, 0.368], ["Sr", "2b", 0.5, 0.1828, 0.6868], ["Sr", "2b", 0.5, 0.4387, 0.053], ["In", "2a", 0, 0.3648, 0.7827], ["In", "2b", 0.5, 0.1431, 0.2683]], "relaxed_in": "r²SCAN", "starting_structure": "a calculated one from the Alexandria database"}, "ground_state": {"method": "r²SCAN", "program": "dft", "energy_above_hull_meV_per_atom": 10}, "notes_on_the_results": {"notes": ["By their coarse meshes of k-points, the list's energies can be several meV off.", "Spins are opposed in all of the In1–In1 pairs at 4.98 Å and in none of the In2–In2 pairs at 5.08 Å. Only some starts reach its moments, and DFT often gives such a metal moments that the real one lacks, so this one's may not be real.", "This is the lowest state found from seven collinear starts. The list's distances and energies, per In, are from rougher runs with fewer k-points, on the structure relaxed from parallel spins. With the two compared states relaxed and with the full k-points, this state lies 11.6 meV per In below the state with weak moments."]}}